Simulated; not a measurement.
{"formula": "ThPd3", "space_group": "P6_3/mmc", "property": "electric field gradients and quadrupole couplings", "method": {"name": "r²SCAN", "program": "our DFT code", "known_error": "In our tests on 74 crystals, 83 quadrupole couplings of various elements lay typically 10% from the measured ones, and within 25% four times in five, though small ones can be far off."}, "notes": ["The gradients are for atoms at rest. Vzz is the tensor's principal value of largest size. A coupling is the size of eQVzz/h, for the isotope's tabulated quadrupole moment Q (Stone, IAEA, INDC(NDS)-0833, 2021). A site's number counts its element's sites in the structure's order.", "Spin–orbit coupling is left out, which can move the gradients at and beside Th. In our tests it moved some heavy elements' by next to nothing, and Bi's in Bi₂Se₃ by over half.", "We haven't compared a gradient at Th1 and Th2 with measurement, so the known error doesn't cover it."], "caution": "Some of these results are doubtful; see the notes after them.", "structure": {"cell": {"a": 5.877, "c": 9.901}, "sites": [["Th", "2a", 0, 0, 0], ["Th", "2c", "1/3", "2/3", 0.25], ["Pd", "6g", 0.5, 0, 0], ["Pd", "6h", 0.8256, 0.6512, 0.25]], "relaxed_in": "r²SCAN", "starting_structure": "a calculated one from the Materials Project"}, "values": {"sites": {"Th1": {"Vzz_1e21_V_per_m2": -33.3, "asymmetry": 0.0, "isotope": "229Th", "quadrupole_coupling_size_MHz": 2501, "highest_NQR_line_MHz": 750}, "Th2": {"Vzz_1e21_V_per_m2": -3.13, "asymmetry": 0.0, "isotope": "229Th", "quadrupole_coupling_size_MHz": 235, "highest_NQR_line_MHz": 70.5}, "Pd1": {"Vzz_1e21_V_per_m2": -13.4, "asymmetry": 0.4, "Vzz_axis": "at 44° to its shortest bond (to Pd)", "isotope": "105Pd", "quadrupole_coupling_size_MHz": 215, "highest_NQR_line_MHz": 62.5}, "Pd2": {"Vzz_1e21_V_per_m2": 11.2, "asymmetry": 0.43, "Vzz_axis": "at right angles to c (towards a neighbouring Th)", "isotope": "105Pd", "quadrupole_coupling_size_MHz": 178, "highest_NQR_line_MHz": 51.7}}}, "ground_state": {"method": "r²SCAN", "program": "our DFT code", "energy_above_hull_meV_per_atom": 0, "magnetic_order": "none"}, "notes_on_the_results": {"notes": ["By Löwdin's projections, Pd1's d orbitals hold 9.27 electrons, and dxy + dx²−y² − (dxz + dyz)/2 − dz² is −0.06, with z along the axis of Vzz; Pd2's d orbitals hold 9.26 electrons, and dxy + dx²−y² − (dxz + dyz)/2 − dz² is +0.07, with z along the axis of Vzz. These counts move charge from anions to cations, so they compare only between sites with like neighbours, and to about 0.03 electron. A positive imbalance makes Vzz more positive, but uneven p orbitals, which aren't counted, often outweigh it.", "The gradient at Pd1 and Pd2 is what is left of large parts that cancel. In our repeats of gradients over 0.3 × 10²¹ V/m² that passed our other checks, our DFT code's and VASP's sizes differed by over a quarter at 3 of 36 sites of Pd and 12 of 55 of Pt.", "At Th1 and Th2, a coarser mesh of k-points may change the gradient by up to a quarter, or by 0.04 × 10²¹ V/m² where it is small."]}, "run_times": {"this_property": ["Our DFT code, r²SCAN single point with electric field gradients (16 atoms, 847 k-points): 17 s on 16 vCPUs (AMD EPYC).", "Our DFT code, r²SCAN single point with electric field gradients (16 atoms, 405 k-points): 24 s on 4 vCPUs (AMD EPYC).", "Our DFT code, r²SCAN single point (16 atoms, 405 k-points): 43 s on 4 vCPUs (AMD EPYC).", "Together these used 9.0 vCPU-minutes."]}}